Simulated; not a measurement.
{"formula": "Mo2Mn21C6", "space_group": "Fm-3m", "property": "magnetic ground state among collinear orders", "method": {"name": "r²SCAN", "program": "dft", "known_error": "On metals of V to Ni other than oxides and halides in our tests, it told rightly whether a magnet has a net moment or is an antiferromagnet in 82 of 96, made strong magnets' net moments 14% too large on average, and gave moments to 13 of 22 that have no magnetic order. Its competing phases and elements may have used any of our builds. Put on one zero, their energies agreed within 0.13 meV per atom in nine of ten, but about one magnetic run in fifty ended in another state."}, "notes": ["The moments are spins alone, and a site's is that within a sphere whose radius is about 0.4 of its atom's shortest bond.", "A label such as Mn1 counts that element's sites, in the structure's order.", "The polarisation is averaged over about 0.1 eV.", "Moments that are too large can reverse the polarisation's sign, as they do in iron.", "In our tests r²SCAN made most magnetic metals' net moments too large, a few by over half. A weak moment can be several times too large, and even a large one may not be real.", "r²SCAN's large moments on Mn made several metals' volumes over 5% too large in our tests."], "caution": "Some of these results are doubtful; see the notes after them.", "structure": {"cell": {"a": 10.692}, "sites": [["Mo", "8c", 0.25, 0.25, 0.25], ["Mn", "4a", 0, 0, 0], ["Mn", "32f", 0.384, 0.384, 0.384], ["Mn", "48h", 0, 0.1704, 0.1704], ["C", "24e", 0.2804, 0, 0]], "relaxed_in": "r²SCAN", "starting_structure": "a calculated one from the Alexandria database"}, "values": {"magnetic_order": "ferrimagnetic", "kind_of_order_is_decided_in_this_method": false, "net_moment_μB_per_formula_unit": 15.0, "magnetisation_T": 0.57, "site_moments_μB": {"Mo": -0.48, "Mn1": 3.28, "Mn2": [2.39, 1.91, 0.28], "Mn3": {"from": -2.94, "to": 2.89}, "C": {"from": -0.13, "to": 0.0}}, "spin_polarisation_at_fermi_level_percent": 18, "list_of_orders": [{"order": "the ground state's order (spins opposed in all of the Mn3–Mn3 pairs at 2.41 Å, none of the Mn2–Mn2 pairs at 2.48 Å, half of the Mn1–Mn3 pairs at 2.58 Å and none of the Mn2–Mn2 pairs at 3.51 Å)", "energy_meV_per_magnetic_atom": -130}, {"order": "spins opposed in all of the Mn3–Mn3 pairs at 2.41 Å, all of the Mn2–Mn2 pairs at 2.48 Å, 7/12 of the Mn1–Mn3 pairs at 2.58 Å and none of the Mn2–Mn2 pairs at 3.51 Å", "energy_meV_per_magnetic_atom": -124}, {"order": "spins opposed in all of the Mn3–Mn3 pairs at 2.41 Å, all of the Mn2–Mn2 pairs at 2.48 Å, half of the Mn1–Mn3 pairs at 2.58 Å and none of the Mn2–Mn2 pairs at 3.51 Å", "energy_meV_per_magnetic_atom": -122}, {"order": "parallel spins on Mn1, Mn2 and Mn3 with Mo opposed", "energy_meV_per_magnetic_atom": 0}]}, "ground_state": {"method": "r²SCAN", "program": "dft", "energy_above_hull_meV_per_atom": 100}, "notes_on_the_results": {"notes": ["By their coarse meshes of k-points, the list's energies can be several meV off.", "The magnetic order is undecided, since the lowest states are too close to rank with confidence. One of them has a net moment of 2.6 μB per formula unit, and the values are for another. Spins are opposed in all of the Mn3–Mn3 pairs at 2.41 Å and in none of the Mn2–Mn2 pairs at 2.48 Å.", "This is the lowest state found from 101 collinear starts. The list's distances and energies, per magnetic atom, are from rougher runs with fewer k-points, on one structure close to the final one. With the two compared states relaxed and with the full k-points, this state lies 123 meV per magnetic atom below the state whose large Mn spins are parallel. The list leaves out further states, from −108 up. The atoms that count as magnetic here are 81% of the Mn.", "By our own fit to the orders' energies, the couplings compete. So a non-collinear order, which this search leaves out, may be lower.", "In its magnetic order, a distortion strains the crystal by up to 0.7% and shifts atoms by up to 0.08 Å, which is averaged out in the structure that is given."]}}